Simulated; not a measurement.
{"formula": "SrCu2GeP", "space_group": "I4mm", "property": "electric field gradients and quadrupole couplings", "method": {"name": "r²SCAN", "program": "dft", "known_error": "In our tests on 74 crystals, 83 quadrupole couplings of various elements lay typically 10% from the measured ones, and within 25% four times in five, though small ones can be far off."}, "notes": ["The gradients are for atoms at rest. Vzz is the tensor's principal value of largest size. A coupling is the size of eQVzz/h, for the isotope's tabulated quadrupole moment Q (Stone, IAEA, INDC(NDS)-0833, 2021)."], "caution": "Some of these results are doubtful; see the notes after them.", "structure": {"cell": {"a": 4.159, "c": 10.081}, "sites": [["Sr", "2a", 0, 0, 0], ["Cu", "4b", 0, 0.5, 0.2452], ["Ge", "2a", 0, 0, 0.3747], ["P", "2a", 0, 0, 0.6201]], "relaxed_in": "r²SCAN", "starting_structure": "a calculated one from the Open Quantum Materials Database"}, "values": {"sites": {"Sr": {"Vzz_1e21_V_per_m2": 0.17, "asymmetry": 0.0, "isotope": "87Sr", "quadrupole_coupling_size_MHz": 1.27, "highest_NQR_line_MHz": 0.211}, "Cu": {"Vzz_1e21_V_per_m2": 0.97, "asymmetry": 0.42, "Vzz_axis": "at right angles to c", "isotope": "63Cu", "quadrupole_coupling_size_MHz": 5.16, "highest_NQR_line_MHz": 2.66}, "Ge": {"Vzz_1e21_V_per_m2": 11.1, "asymmetry": 0.0, "isotope": "73Ge", "quadrupole_coupling_size_MHz": 52.6, "highest_NQR_line_MHz": 8.77}, "P": {"Vzz_1e21_V_per_m2": 5.17, "asymmetry": 0.0}}}, "ground_state": {"method": "r²SCAN", "program": "dft", "energy_above_hull_meV_per_atom": 35, "magnetic_order": "none"}, "notes_on_the_results": {"notes": ["At Cu, a coarser mesh of k-points changes the gradient by 5%.", "By Löwdin's projections, Cu's d orbitals hold 9.72 electrons, and dxy + dx²−y² − (dxz + dyz)/2 − dz² is 0.00, with z along the axis of Vzz. These counts move charge from anions to cations, so they compare only between sites with like neighbours, and to about 0.03 electron. A positive imbalance makes Vzz more positive, but uneven p orbitals, which aren't counted, often outweigh it.", "At Sr, Ge and P, a coarser mesh of k-points may change the gradient by up to a quarter, or by 0.04 × 10²¹ V/m² where it is small."]}, "run_times": {"this_property": ["r²SCAN single point with electric field gradients, 2 runs (5 atoms): 20 s (2,025 k-points) and 38 s (4,608 k-points) on 4 vCPUs (AMD EPYC).", "r²SCAN single point (5 atoms, 972 k-points): 18 s on 4 vCPUs (AMD EPYC).", "Together these used 5.1 vCPU-minutes."]}}